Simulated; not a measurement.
{"formula": "Ba2AuIn2", "space_group": "Amm2", "property": "electric field gradients and quadrupole couplings", "method": {"name": "r²SCAN", "program": "dft", "known_error": "These runs use's own PAW data, which differ from the ground state's."}, "notes": ["The gradients are for atoms at rest. Vzz is the tensor's principal value of largest size. A coupling is the size of eQVzz/h, for the isotope's tabulated quadrupole moment Q (Stone, IAEA, INDC(NDS)-0833, 2021). A site's number counts its element's sites in the structure's order.", "Spin–orbit coupling is left out, which can move the gradients at and beside Au and In. In our tests it moved some heavy elements' by next to nothing, and Bi's in Bi₂Se₃ by over half."], "caution": "Some of these results are doubtful; see the notes after them.", "values": {"sites": {"Ba1": {"Vzz_1e21_V_per_m2": 7.43, "asymmetry": 0.51, "isotope": "137Ba", "quadrupole_coupling_size_MHz": 42.4, "highest_NQR_line_MHz": 22.1}, "Ba2": {"Vzz_1e21_V_per_m2": 7.67, "asymmetry": 0.05, "isotope": "137Ba", "quadrupole_coupling_size_MHz": 43.8, "highest_NQR_line_MHz": 21.9}, "Au": {"Vzz_1e21_V_per_m2": 36.3, "asymmetry": 0.3, "Vzz_axis": "along a", "isotope": "197Au", "quadrupole_coupling_size_MHz": 480, "highest_NQR_line_MHz": 244}, "In1": {"Vzz_1e21_V_per_m2": 7.77, "asymmetry": 0.48, "isotope": "115In", "quadrupole_coupling_size_MHz": 145, "highest_NQR_line_MHz": 23.7}, "In2": {"Vzz_1e21_V_per_m2": 8.7, "asymmetry": 0.45, "isotope": "115In", "quadrupole_coupling_size_MHz": 162, "highest_NQR_line_MHz": 26.6}}}, "structure": {"cell": {"a": 4.391, "b": 4.919, "c": 15.593}, "sites": [["Ba", "2a", 0, 0, 0], ["Ba", "2a", 0, 0, 0.2444], ["Au", "2b", 0.5, 0, 0.4194], ["In", "2b", 0.5, 0, 0.6184], ["In", "2b", 0.5, 0, 0.8233]], "relaxed_in": "r²SCAN", "starting_structure": "a calculated one from the Alexandria database"}, "ground_state": {"method": "r²SCAN", "program": "dft", "energy_above_hull_meV_per_atom": 107, "magnetic_order": "none", "kind_of_order_is_decided_in_this_method": false}, "notes_on_the_results": {"notes": ["By Löwdin's projections in the DFT code, Au's d orbitals hold 9.69 electrons, and dxy + dx²−y² − (dxz + dyz)/2 − dz² is −0.03, with z along the axis of Vzz. These counts move charge from anions to cations, so they compare only between sites with like neighbours, and to about 0.03 electron. A positive imbalance makes Vzz more positive, but uneven p orbitals, which aren't counted, often outweigh it.", "The gradient at Au is less sure than the known error says. Those of linear gold(I) were 11 to 38% too small, and those of square-planar gold(III) up to 1.9 mm/s off, most of all where the measured one is near zero.", "At Ba1, Ba2, In1 and In2, a coarser mesh of k-points may change the gradient by up to a quarter, or by 0.04 × 10²¹ V/m² where it is small."]}, "run_times": {"this_property": ["r²SCAN single point with electric field gradients (5 atoms, 2,496 k-points): 2.5 min on 4 vCPUs (Intel Xeon).", "r²SCAN single point with electric field gradients on a coarser k-mesh as a check (5 atoms, 1,080 k-points): 59 s on 4 vCPUs (Intel Xeon).", "r²SCAN single point (5 atoms, 576 k-points): 48 s on 4 vCPUs (Intel Xeon).", "Together these used 17 vCPU-minutes."]}}